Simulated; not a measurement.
{"formula": "Y2InN", "space_group": "P6_3/mmc", "property": "plasma frequency and Fermi velocity", "method": {"name": "r²SCAN", "program": "The DFT code and BoltzTraP2 26.3.1", "known_error": "In our tests on 28 metals, its plasma frequencies missed the measured ones by 13% in the median and were mostly too high, most of all in the magnets Fe and FeSn, at 1.7 and 2.6 times the measured."}, "notes": ["BoltzTraP2 interpolated the bands from 12402 irreducible k-points. The sums over the Fermi surface are at 300 K, without spin–orbit coupling. The plasma frequency is Drude's, unscreened. All electrons are taken to have one mean free path λ, which isn't calculated. Correlations that make electrons heavier are left out."], "caution": "Some of these results are doubtful; see the notes after them.", "values": {"plasma_frequency_eV": 4.02, "rms_fermi_velocity_1e5_m_per_s": 4.92, "resistivity_times_mean_free_path_1e-16_ohm_m2": 15.7, "lowest_plasma_frequency_eV": 2.05, "highest_plasma_frequency_eV": 4.7, "resistivity_times_mean_free_path_along_best_axis_1e-16_ohm_m2": 11.7, "resistivity_times_mean_free_path_along_worst_axis_1e-16_ohm_m2": 49.7}, "structure": {"cell": {"a": 3.535, "c": 15.694}, "sites": [["Y", "4f", "1/3", "2/3", 0.5848], ["In", "2c", "1/3", "2/3", 0.25], ["N", "2a", 0, 0, 0]], "relaxed_in": "r²SCAN", "starting_structure": "a calculated one from the Alexandria database"}, "ground_state": {"method": "r²SCAN", "program": "dft", "energy_above_hull_meV_per_atom": 100, "magnetic_order": "none"}, "notes_on_the_results": {"notes": ["The plasma frequency is 4.70 eV in the ab plane and 2.05 along c, with a root mean square of 4.02. On their own k-mesh, these sums have 0.54 states per eV and atom at the Fermi level.", "The resistivity times λ is 11.7 × 10⁻¹⁶ Ω m² in the ab plane and 49.7 along c, with a harmonic mean of 15.7.", "These figures aren't quite converged: between the two densest k-meshes that were used, the lowest, the middle and the highest plasma frequency differ by 0.17, 0.00 and 0.00 eV, and their root mean square by 1%."]}, "run_times": {"this_property": ["r²SCAN single point with band energies, 2 runs (8 atoms, 363 k-points): 10 s (bands at 42 k-points) and 14 s (bands at 120 k-points) on 4 vCPUs (AMD EPYC).", "r²SCAN single point with band energies, 16 runs (8 atoms, 363 k-points): from 8 s (bands at 280 k-points) to 34 s (bands at 2,481 k-points) on 16 vCPUs (AMD EPYC), summing to 5.1 min.", "BoltzTraP2, band interpolation and Boltzmann transport, 5 runs (8 atoms, 4 bands): from 4 s (42 irreducible k-points) to 26 s (1,701 irreducible k-points) on 4 vCPUs (AMD EPYC), summing to 48 s.", "BoltzTraP2, band interpolation and Boltzmann transport, 2 runs (8 atoms, 4 bands): 2.5 min (4,329 irreducible k-points) and 13 min (12,402 irreducible k-points) on 32 vCPUs.", "Together these used 9.8 vCPU-hours."]}}